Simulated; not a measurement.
{"formula": "NaIn2PaTe4", "space_group": "P2/m", "property": "relaxed structure and formation energy", "method": {"name": "r²SCAN+rVV10", "program": "dft", "known_error": "On compounds of Pa to Cm in our tests, with or without rVV10, it missed over 50 measured formation enthalpies by 0.07 to 0.08 eV per atom and 147 volumes by 2.2% on average. Its competing phases and elements may have used any of our builds. Put on one zero, their energies agreed within 0.13 meV per atom in nine of ten, but about one magnetic run in fifty ended in another state."}, "notes": ["A learned potential took the relaxation's first steps, and DFT finished it. No distortion of lower symmetry was looked for, except any that an order of spins or orbitals brings, so the crystal may be unstable against one.", "The values with spin–orbit coupling rest on a further run, with no atom moved and the spins started along c. All the others leave it out. With Pa to Cm we haven't tested the coupling's effect on the formation energy against measurement, and it can differ much between functionals and between programs.", "The hull is built from a list of measured and predicted phases of these elements, in the same method. Most of those were relaxed by a learned potential and then loosely by DFT, which in a few left the potential's cell as it was.", "In our tests the cohesive energies of Th to Cm missed by up to 1 eV per atom.", "The states at the Fermi level are averaged over about 0.1 eV.", "A label such as In1 counts that element's sites, in the structure's order.", "The formation energy is relative to bcc Na, fcc In, tetragonal Pa and trigonal Te.", "Our list of phases has no other structure of this formula, so none was compared.", "Few compounds of Pa have been made, so a missing competing phase is likelier than usual.", "A partly filled 5f shell has several states in r²SCAN, and a calculation can end in one that is up to 0.1 eV per atom above the lowest, with another gap and another ranking of the magnetic orders. In our tests, r²SCAN's volumes for metals with moments on uranium, plutonium or americium ran from 6% too small to 15% too large.", "Protactinium has no stable isotope, so this crystal is radioactive.", "DFT can miss strong correlation in the 5f bands of protactinium, so the real states at the Fermi level may be quite different.", "r²SCAN+rVV10 can give a metal moments that are too large, or that the real one lacks, and can choose the wrong order."], "caution": "Some of these results are doubtful; see the notes after them.", "structure": {"cell": {"a": 7.823, "b": 4.311, "c": 8.078, "beta": 107}, "sites": [["Na", "1a", 0, 0, 0], ["In", "1f", 0, 0.5, 0.5], ["In", "1g", 0.5, 0, 0.5], ["Pa", "1e", 0.5, 0.5, 0], ["Te", "2m", 0.2689, 0, 0.7658], ["Te", "2n", 0.2721, 0.5, 0.2465]], "relaxed_in": "r²SCAN+rVV10", "before_relaxation": {"source": "a calculated one from the Alexandria database", "space_group": "P2/m", "cell": {"a": 7.748, "b": 4.471, "c": 8.333, "beta": 107.06}, "sites": [["Na", "1a", 0, 0, 0], ["In", "1f", 0, 0.5, 0.5], ["In", "1g", 0.5, 0, 0.5], ["Pa", "1e", 0.5, 0.5, 0], ["Te", "2m", 0.2782, 0, 0.7782], ["Te", "2n", 0.2709, 0.5, 0.2286]]}}, "values": {"formation_energy_eV_per_atom": -0.707, "energy_above_hull_meV_per_atom": 90, "cohesive_energy_eV_per_atom": 3.62, "band_gap_eV": 0.0, "states_at_fermi_level_per_eV_per_atom": 0.43, "unenhanced_sommerfeld_coefficient_mJ_per_K2_per_mol_of_atoms": 1.02, "density_g_per_cm3": 6.34, "volume_Å3_per_atom": 32.56, "magnetic_order": "antiferromagnetic", "kind_of_order_is_decided_in_this_method": false, "net_moment_μB_per_formula_unit": 0.0, "formation_energy_with_spin_orbit_eV_per_atom": -0.708, "band_gap_with_spin_orbit_eV": 0.0, "states_at_fermi_level_with_spin_orbit_per_eV_per_atom": 0.51, "dimensions_of_bonding": 3, "is_polar": false, "nearest_neighbours_Å": {"Pa–Te": 3.04, "In–Te": 3.14, "Na–Te": 3.21}, "neighbours": {"Na": "6 Te (2 at 3.21 and 4 at 3.27 Å) [NaTe₆ octahedron, angles 83 to 97°]", "In1": "6 Te (4 at 3.32 and 2 at 3.36 Å) [InTe₆ octahedron, angles 81 to 99°]", "In2": "6 Te (4 at 3.14 and 2 at 3.19 Å) [InTe₆ octahedron, angles 83 to 97°]", "Pa": "6 Te (2 at 3.04 and 4 at 3.08 Å) [PaTe₆ octahedron]", "Te1": "2 Pa at 3.08 Å, 3 In (1 at 3.19 and 2 at 3.32 Å) and 1 Na at 3.21 Å", "Te2": "1 Pa at 3.04 Å, 3 In (2 at 3.14 and 1 at 3.36 Å) and 2 Na at 3.27 Å"}, "lowest_mixture_of_other_formulas": [{"formula": "In4Te3", "space_group": "Pnnm", "share_of_atoms": 0.438, "formation_energy_eV_per_atom": -0.377, "structure_is_from": "the Materials Project"}, {"formula": "Na2PaTe3", "space_group": "C2/m", "share_of_atoms": 0.375, "formation_energy_eV_per_atom": -1.164, "structure_is_from": "Alexandria"}, {"formula": "PaTe2", "space_group": "Immm", "share_of_atoms": 0.188, "formation_energy_eV_per_atom": -1.044, "structure_is_by_analogy": true}], "energy_above_that_mixture_meV_per_atom": 90}, "notes_on_the_results": {"notes": ["Through its 6 Te, Na shares edges with 2 Na, 6 In and 4 Pa, and corners with 6 In. Through its 6 Te, In1 shares edges with 4 Na, 6 In and 2 Pa, and corners with 6 Pa. Through its 6 Te, In2 shares edges with 2 Na, 6 In and 4 Pa, and corners with 6 Na. Through its 6 Te, Pa shares edges with 4 Na, 6 In and 2 Pa, and corners with 6 In.", "The moments on protactinium are the spins alone, without the orbital moment, which opposes the spin and is usually as large or larger. The real moments on protactinium, and their order, may be quite different, and in many such metals they vanish.", "The magnetic order is undecided, since the lowest states are too close to rank with confidence."]}, "run_times": {"relaxation_and_ground_state": ["The learned potential PET-MAD, first guess at the structure, which DFT may not use (8 atoms): 10 s on 4 vCPUs (AMD EPYC).", "r²SCAN+rVV10 single point, 2 runs (8 atoms): 9 s (120 k-points, light settings) and 23 s (36 k-points, spin-polarised) on 4 vCPUs (Intel Xeon).", "r²SCAN+rVV10 single point, 12 runs (spin-polarised, light settings): from 4 s (8 atoms, 140 k-points) to 31 s (32 atoms, 32 k-points) on 16 vCPUs, summing to 2.7 min.", "r²SCAN+rVV10 relaxation, 4 runs (spin-polarised): from 42 s (16 atoms, 168 k-points, 3 steps) to 74 s (8 atoms, 336 k-points, 5 steps) on 16 vCPUs (Intel Xeon), summing to 3.9 min.", "r²SCAN+rVV10 single point with band energies (16 atoms, 168 k-points, bands at 141 k-points, spin-polarised): 1.8 min on 16 vCPUs (Intel Xeon).", "r²SCAN+rVV10 single point with density of states (16 atoms, 40 k-points, 320-point k-mesh for the density of states, spin-polarised): 23 s on 16 vCPUs (AMD EPYC).", "r²SCAN+rVV10+SOC single point with density of states (16 atoms, 40 k-points, 320-point k-mesh for the density of states): 2.3 min on 16 vCPUs (Intel Xeon).", "Together these used 3.0 vCPU-hours."]}}